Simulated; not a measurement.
{"film": "amorphous Sc₂O₃", "guest": "Ge", "method": "Plane-wave PAW DFT in our DFT code, at Γ, in fixed periodic cells with one added atom of the guest. Many starts were proposed by a learned potential, and r²SCAN found every structure here, with a cutoff of 330 eV, coarse grids and a held total spin. Energies are single points at those structures, with a free spin and the program's search for lower electronic states, in r²SCAN, r²SCAN+rVV10 and PBEsol at 570 eV, and in HSE06 and DD-PBE0 at 510 eV. (The cutoffs are smooth, and the program's warnings quote their upper ends, 10% higher.) Another method may prefer another site, spin or path than r²SCAN's. DD-PBE0 is PBE0 with 1/ε∞ of exact exchange, here 0.23. A full shell with a wide gap was tested for a magnetic state only in r²SCAN. There is no spin–orbit coupling, and no thermal or zero-point term. A cell's highest filled and lowest empty Kohn–Sham levels are given where they lie at the guest, shifted for its images, which can put them outside the gap.", "cells": "The film is modelled by 6 periodic cells, with no surface, which were chosen from 11 for a low energy and a wide gap. First the learned potential PET-MAD-S 1.6 quenched them from the melt at a median rate of about 300 K/ps, with springs to keep hot anions from pairing. r²SCAN, in an earlier build of our DFT code, then aged each by keeping whichever of over 100 local disturbances lowered it, and r²SCAN+rVV10 relaxed it to zero stress. This record uses 2 of them.", "check_against_measurements": "We found no measured energy of solution or charge level to check these against. Ten ions' bonds in silica, two silicate glasses and As₂Se₃ were a mean of 3.7% from those in X-ray absorption, and mostly too long, which missed our mark of 3%. The measured ions have compensating charges nearby, which these lack, and six are in a glass of another composition.", "known_errors": "Cells scatter by a median 0.14 eV, and in 10 trials another seed's first search moved the stablest energy by a mean of 0.15 eV (each about 6% of a typical one), and at worst by 0.65 eV. In cells four times as large, 9 energies at charge +1 moved by a mean of 0.02 eV (about 1%), 16 at +2 by 0.10 eV (2%), and 10 at higher charges by 0.25 eV (5%), and at worst by 0.53 eV. About a tenth of charged sites have a potential that is centred away from the guest, and can be further off. VASP's r²SCAN, at the same structures, differed from 21 energies of solution by a mean of 0.04 eV (1.5%). A search twice as hard found a site over 0.1 eV lower for 16 of 81 charges, and ended that much higher for 3. Real films have rarer and deeper sites, and other defects, than a few small cells do, and their density may differ.", "film_alone": {"atoms_in_a_cell": {"O": 63, "Sc": 42}, "density_g_per_cm3": 3.88, "r²SCAN_permittivity_at_Γ_as_a_median_of_three_cells": {"static": 20.17, "optical": 4.29}, "gap_at_Γ_eV": {"r²SCAN": 4.35, "r²SCAN+rVV10": 4.34, "PBEsol": 3.83, "HSE06": 5.58, "DD-PBE0": 6.14}}, "definitions": "An energy of solution is that of moving one atom from its own crystal (diamond-type Ge, relaxed in each semilocal method on a dense mesh), or from the vacuum, to the lowest site found in a cell. Any electrons go to or from the middle of that method's gap. A real contact sets another Fermi level, and each eV higher adds the charge × 1 eV, so a negative energy needn't mean that the metal dissolves. A charge is the whole cell's, and needn't be the guest's oxidation state. Its images are corrected by Kumagai and Oba's scheme. Charges from 0 to +4 were tried. A learned potential relaxed over 100 starts in a cell, in its voids and its bonds, and at each charge r²SCAN relaxed the lowest few and some others. In cell 2 r²SCAN also started from low sites found there for Ga, Cu and V. The guest replaces no atom, so a slow reaction with the film could end lower. A charge has values only if r²SCAN leaves no loose electron, hole or spin in the film in at least half of the cells, though the film's own bonds may take up or give a pair of electrons. A level under 0 or over the gap lies in a band. Two of the film's atoms count as bonded up to 0.33 Å over their covalent radii's sum, unless both are Si, Ge, B or P and they share two or more N, O or C neighbours. A bond is listed as broken or made only if their distance also changes by over 0.5 Å, and a metal's contacts with metals, Si or Ge aren't listed.", "stablest_charge_at_mid-gap": {"r²SCAN": "+4", "r²SCAN+rVV10": "+4", "PBEsol": "+2", "HSE06": "+4", "DD-PBE0": "+4"}, "its_mean_energy_of_solution_eV": {"from_its_crystal": {"r²SCAN": 0.51, "r²SCAN+rVV10": 0.3, "PBEsol": 0.25}, "from_the_free_atom": {"r²SCAN": -3.37, "r²SCAN+rVV10": -3.75, "PBEsol": -3.9, "HSE06": -3.6, "DD-PBE0": -3.56}}, "references'_moments_μB": {"the_free_atom": 2.0}, "mean_charge_levels_over_the_valence_edge_eV": {"r²SCAN": {"+4/+2": 2.18, "+2/0": 3.2}, "r²SCAN+rVV10": {"+4/+2": 2.18, "+2/0": 3.19}, "PBEsol": {"+4/+2": 1.84, "+2/0": 2.86}, "HSE06": {"+4/+2": 2.9, "+2/0": 3.98}, "DD-PBE0": {"+4/+2": 3.18, "+2/0": 4.24}}, "methods_agree_on": {"the_stablest_charge": false, "the_sign_from_its_crystal": true, "the_sign_from_the_free_atom": true}, "by_charge": {"0": {"mean_from_its_crystal_eV": {"r²SCAN": 2.58, "r²SCAN+rVV10": 2.36, "PBEsol": 2.15}, "mean_from_the_free_atom_eV": {"r²SCAN": -1.3, "r²SCAN+rVV10": -1.7, "PBEsol": -2.0, "HSE06": -1.0, "DD-PBE0": -1.0}, "r²SCAN_lowest_sites": {"cell 1": {"from_its_crystal_eV": 2.49, "film's_bonds_changed": {"broken": {"Sc–O": 11}, "made": {"Sc–O": 9}}, "neighbours_Å": "O 1.91, O 1.93, Sc 2.74, Sc 2.80, Sc 3.25", "guest's_Bader_charge_e": 0.19, "cell's_moment_μB": 0, "highest_filled_level": {"over_the_film's_valence_edge_eV": 2.24, "share_on_the_guest": 0.39}, "atoms_within_3.6_Å_of_the_guest_xyz": "O 1.46 1.19 -0.24; O 0.79 -1.25 -1.24; Sc -2.12 1.34 -1.10; Sc -0.22 0.04 2.79; Sc 1.18 -2.54 0.39; O -1.22 2.47 0.65; Sc 2.67 -0.22 -1.34; Sc -1.00 -1.42 -2.47; O -2.04 -0.49 2.20; Sc 0.42 3.02 -0.49; O -0.48 2.21 -2.17; O -0.85 -3.05 0.42; O 0.65 -2.12 2.31; Sc -2.70 -1.66 0.73; O 1.14 1.58 2.81; Sc 2.72 1.57 1.51; O -2.47 -2.15 -1.26; O -3.56 0.28 -0.16"}, "cell 2": {"from_its_crystal_eV": 2.67, "film's_bonds_changed": {"broken": {"Sc–O": 10}, "made": {"Sc–O": 13}}, "neighbours_Å": "O 1.88, O 2.01, Sc 2.80, Sc 2.90, Sc 3.13", "guest's_Bader_charge_e": 0.19, "cell's_moment_μB": 0, "highest_filled_level": {"over_the_film's_valence_edge_eV": 2.38, "share_on_the_guest": 0.39}, "atoms_within_3.6_Å_of_the_guest_xyz": "O 1.35 -1.29 -0.26; O -1.34 -1.50 -0.01; O 2.14 0.50 1.48; Sc -2.29 -0.30 1.38; Sc -0.44 0.93 -2.61; Sc 0.62 -0.31 2.82; Sc 0.16 -2.89 0.63; O -2.76 1.31 -0.01; Sc -1.36 2.81 -0.06; O -0.14 2.68 -1.67; Sc 3.17 -0.21 -0.11; O 1.10 -0.40 -3.06; O 0.24 3.09 1.18; O -1.53 -0.96 -2.92; Sc 1.61 -2.21 -2.14; O -1.44 -0.50 3.15; O -0.10 -3.21 -1.54; Sc -2.10 -2.43 -1.62"}}}, "+1": {"mean_from_its_crystal_eV": {"r²SCAN": 2.0, "r²SCAN+rVV10": 1.79, "PBEsol": 1.65}, "mean_from_the_free_atom_eV": {"r²SCAN": -1.88, "r²SCAN+rVV10": -2.27, "PBEsol": -2.5, "HSE06": -1.73, "DD-PBE0": -1.72}, "r²SCAN_lowest_sites": {"cell 1": {"from_its_crystal_eV": 2.1, "charge_correction_in_that_eV": 0.08, "film's_bonds_changed": {"broken": {"Sc–O": 11}, "made": {"Sc–O": 8}}, "neighbours_Å": "O 1.84, O 1.87, Sc 2.74, Sc 2.92", "guest's_Bader_charge_e": 0.69, "cell's_moment_μB": 1.0, "guest's_Hirshfeld_moment_μB": 0.4, "highest_filled_level": {"over_the_film's_valence_edge_eV": 1.85, "share_on_the_guest": 0.39}, "lowest_empty_level": {"over_the_film's_valence_edge_eV": 3.02, "share_on_the_guest": 0.36}, "atoms_within_3.6_Å_of_the_guest_xyz": "O 1.47 1.10 -0.18; O 0.76 -1.28 -1.13; Sc -2.12 1.33 -1.12; O -1.20 2.44 0.64; Sc -0.27 0.10 2.91; O 0.62 -1.94 2.16; O -2.02 -0.45 2.18; Sc 1.29 -2.70 0.37; Sc 2.69 -0.28 -1.35; O -0.45 2.11 -2.16; Sc 0.44 3.01 -0.51; Sc -0.98 -1.53 -2.50; O -2.32 -2.15 -1.07; Sc -2.92 -1.51 0.77; O 1.14 1.54 2.79; Sc 2.76 1.55 1.50; O -0.51 -3.53 0.38"}, "cell 2": {"from_its_crystal_eV": 1.9, "charge_correction_in_that_eV": 0.07, "film's_bonds_changed": {"broken": {"Sc–O": 5}, "made": {"Sc–O": 7}}, "neighbours_Å": "O 1.79, O 1.82, Sc 2.74, Sc 2.75, Sc 3.21", "guest's_Bader_charge_e": 0.76, "cell's_moment_μB": 1.0, "guest's_Hirshfeld_moment_μB": 0.36, "highest_filled_level": {"over_the_film's_valence_edge_eV": 2.77, "share_on_the_guest": 0.35}, "lowest_empty_level": {"over_the_film's_valence_edge_eV": 3.81, "share_on_the_guest": 0.26}, "atoms_within_3.6_Å_of_the_guest_xyz": "O -1.54 -0.64 -0.65; O -0.27 0.10 1.80; O 0.95 -2.25 1.07; Sc 1.64 1.40 -1.69; Sc 2.02 -1.76 -0.63; Sc 1.32 1.49 2.15; O 2.07 -0.41 -2.21; O -0.18 2.20 -2.15; O 2.39 1.94 0.13; Sc -3.01 0.13 0.68; O -0.05 2.87 1.28; Sc -1.19 2.94 -0.48; Sc -0.39 -2.05 2.60; O -2.41 -1.50 1.77; O -2.59 2.03 0.69"}}}, "+2": {"mean_from_its_crystal_eV": {"r²SCAN": 0.53, "r²SCAN+rVV10": 0.32, "PBEsol": 0.25}, "mean_from_the_free_atom_eV": {"r²SCAN": -3.35, "r²SCAN+rVV10": -3.74, "PBEsol": -3.9, "HSE06": -3.38, "DD-PBE0": -3.35}, "r²SCAN_lowest_sites": {"cell 1": {"from_its_crystal_eV": 0.47, "charge_correction_in_that_eV": 0.24, "film's_bonds_changed": {"broken": {"Sc–O": 14}, "made": {"Sc–O": 12}}, "neighbours_Å": "O 1.84, O 1.85, O 1.86, Sc 2.81, Sc 3.20", "guest's_Bader_charge_e": 1.25, "cell's_moment_μB": 0, "highest_filled_level": {"over_the_film's_valence_edge_eV": 0.17, "share_on_the_guest": 0.31}, "atoms_within_3.6_Å_of_the_guest_xyz": "O 0.66 -0.77 1.54; O 0.75 -1.19 -1.21; O 1.38 1.22 -0.20; Sc -2.14 1.47 -1.08; O -2.03 -0.25 2.10; Sc 1.29 -2.59 0.47; O -1.27 2.60 0.61; Sc 2.60 -0.15 -1.41; Sc -0.41 0.40 3.02; O -0.76 -2.96 0.44; Sc -1.05 -1.40 -2.57; Sc 0.41 3.12 -0.55; O -0.52 2.26 -2.19; Sc -2.73 -1.51 0.72; O -2.45 -2.06 -1.27; O 1.07 1.77 2.79; Sc 2.67 1.66 1.47"}, "cell 2": {"from_its_crystal_eV": 0.58, "charge_correction_in_that_eV": 0.27, "film's_bonds_changed": {"broken": {"Sc–O": 5}, "made": {"Sc–O": 7}}, "neighbours_Å": "O 1.78, O 1.79, O 1.99, Sc 2.67, Sc 3.02", "guest's_Bader_charge_e": 1.25, "cell's_moment_μB": 0, "highest_filled_level": {"over_the_film's_valence_edge_eV": 0.37, "share_on_the_guest": 0.31}, "atoms_within_3.6_Å_of_the_guest_xyz": "O -1.58 -0.26 -0.79; O -0.44 0.49 1.66; O 0.70 -1.72 0.71; Sc 2.05 -1.39 -1.01; Sc 1.19 1.90 1.94; Sc 1.53 1.79 -1.89; Sc -0.61 -1.66 2.48; O 1.93 0.00 -2.47; Sc -3.10 0.53 0.50; O -2.56 -1.12 1.59; O 2.27 2.35 -0.08; O -0.18 3.17 0.99; O -0.30 2.53 -2.25; O 0.82 -3.03 -1.62"}}}, "+3": {"mean_from_its_crystal_eV": {"r²SCAN": 1.51, "r²SCAN+rVV10": 1.28, "PBEsol": 1.29}, "mean_from_the_free_atom_eV": {"r²SCAN": -2.37, "r²SCAN+rVV10": -2.78, "PBEsol": -2.86, "HSE06": -2.37, "DD-PBE0": -2.35}, "r²SCAN_lowest_sites": {"cell 1": {"from_its_crystal_eV": 1.64, "charge_correction_in_that_eV": 0.74, "film's_bonds_changed": {"made": {"Sc–O": 1}}, "neighbours_Å": "O 1.82, O 1.82, O 1.92, O 1.98", "guest's_Bader_charge_e": 1.81, "cell's_moment_μB": 1.0, "guest's_Hirshfeld_moment_μB": 0.34, "highest_filled_level": {"over_the_film's_valence_edge_eV": 1.14, "share_on_the_guest": 0.33}, "lowest_empty_level": {"over_the_film's_valence_edge_eV": 2.5, "share_on_the_guest": 0.32}, "atoms_within_3.6_Å_of_the_guest_xyz": "O -0.27 0.61 -1.69; O 1.82 -0.12 0.05; O -0.25 -1.81 -0.57; O -0.10 1.50 1.28; Sc 1.41 -1.25 -2.10; Sc 2.08 0.71 2.04; Sc -1.29 0.50 2.71; O 0.66 -0.48 2.96; Sc -2.19 -2.00 1.06; O -3.11 0.00 0.85; Sc -1.23 2.56 -1.85; O 2.33 -2.50 -0.87"}, "cell 2": {"from_its_crystal_eV": 1.37, "charge_correction_in_that_eV": 0.49, "film's_bonds_changed": {"broken": {"Sc–O": 19}, "made": {"Sc–O": 22}}, "neighbours_Å": "O 1.81, O 1.83, O 1.87, O 2.07", "guest's_Bader_charge_e": 1.87, "cell's_moment_μB": 1.0, "guest's_Hirshfeld_moment_μB": 0.37, "highest_filled_level": {"over_the_film's_valence_edge_eV": 2.13, "share_on_the_guest": 0.34}, "lowest_empty_level": {"over_the_film's_valence_edge_eV": 3.26, "share_on_the_guest": 0.28}, "atoms_within_3.6_Å_of_the_guest_xyz": "O 0.63 -0.66 1.56; O -1.22 -1.13 -0.76; O -1.34 1.17 0.57; O 1.17 1.70 0.17; O 2.05 -0.74 -1.65; Sc -0.78 2.71 -0.60; Sc -2.87 -0.09 0.49; O -1.97 -1.64 1.64; Sc 2.10 1.22 -1.85; O 0.18 1.93 -2.39; Sc 1.76 0.69 2.58; Sc 2.39 -2.26 -0.33; Sc -0.09 -2.43 2.42"}}}, "+4": {"mean_from_its_crystal_eV": {"r²SCAN": 0.51, "r²SCAN+rVV10": 0.3, "PBEsol": 0.41}, "mean_from_the_free_atom_eV": {"r²SCAN": -3.37, "r²SCAN+rVV10": -3.75, "PBEsol": -3.74, "HSE06": -3.6, "DD-PBE0": -3.56}, "r²SCAN_lowest_sites": {"cell 1": {"from_its_crystal_eV": 1.08, "charge_correction_in_that_eV": 1.29, "film's_bonds_changed": {"broken": {"Sc–O": 5}, "made": {"Sc–O": 3}}, "neighbours_Å": "O 1.76, O 1.77, O 1.77, O 1.78", "guest's_Bader_charge_e": 2.43, "cell's_moment_μB": 0, "atoms_within_3.6_Å_of_the_guest_xyz": "O -0.30 0.49 -1.67; O -0.66 -1.64 -0.06; O 1.76 -0.12 0.22; O -0.63 1.16 1.20; Sc 1.35 -1.43 -2.11; Sc 2.00 0.53 2.29; O 0.50 -0.56 3.09; Sc -1.38 2.40 -1.74; Sc -1.51 0.29 2.92; O -3.21 -0.20 1.07; O 2.09 2.39 1.26; O 2.11 -2.61 -0.72; Sc -2.38 -2.20 1.28; O 0.62 3.03 -1.75; O 2.59 0.08 -2.48"}, "cell 2": {"from_its_crystal_eV": -0.06, "charge_correction_in_that_eV": 0.9, "film's_bonds_changed": {"broken": {"Sc–O": 21}, "made": {"Sc–O": 24}}, "neighbours_Å": "O 1.78, O 1.79, O 1.86, O 1.90, O 1.93", "guest's_Bader_charge_e": 2.49, "cell's_moment_μB": 0, "atoms_within_3.6_Å_of_the_guest_xyz": "O -1.26 -0.85 -0.93; O 0.56 -0.75 1.52; O 0.96 1.59 0.11; O 1.39 -0.62 -1.13; O -1.41 1.14 0.65; Sc -1.02 2.66 -0.59; Sc 1.96 1.23 -1.85; O 0.02 1.88 -2.36; Sc -2.97 -0.07 0.53; O -2.12 -1.70 1.57; Sc 2.14 -2.30 -0.20; Sc 1.61 0.59 2.68; Sc -0.28 -2.50 2.42"}}}}, "notes_on_the_results": {"doubts": ["At charge 0 in cell 1, a site that was lower only by the film's own settling was passed over.", "At charge +1 in cell 1, a site that was lower only by the film's own settling was passed over.", "At charge +2 in cell 1, a site that was lower only by the film's own settling was passed over."]}, "run_times": ["the guest's starting places, by geometry alone, 2 runs: 5 to 7 s each on 4 vCPUs (AMD EPYC 9755).", "relaxations with a learned potential, and not DFT, 20 runs (106 atoms): 6 to 18 s each on one shared H100.", "relaxations at each charge, in r²SCAN at the searches' cutoff, in our DFT code, 2 runs (106 atoms): 102 to 121 s each on one H100.", "relaxations at each charge, in r²SCAN at the searches' cutoff, in our DFT code, 6 runs (106 atoms): 410 to 872 s each on 4 vCPUs (AMD EPYC 9755).", "single points in r²SCAN, then r²SCAN+rVV10, then PBEsol, with the search for lower states, in our DFT code, 12 runs (105 to 106 atoms): 90 to 467 s each on 8 vCPUs (AMD EPYC, AMD EPYC 9755).", "single points in HSE06, then DD-PBE0, with the search for lower states, in our DFT code, 2 runs (105 atoms): 17 to 23 s each on one H200.", "relaxations of the film with the guest taken out, in r²SCAN at the searches' cutoff, in our DFT code, 8 runs (105 atoms): 115 to 755 s each on 4 vCPUs (AMD EPYC 9755).", "single points in r²SCAN, with the search for lower states, in our DFT code, 8 runs (105 atoms): 80 to 480 s each on 8 vCPUs (AMD EPYC 9755).", "single points in HSE06, then DD-PBE0, with the search for lower states, in our DFT code, 9 runs (106 atoms): 16 to 44 s each on one H100.", "single points in HSE06, then DD-PBE0, with the search for lower states, in our DFT code (106 atoms): 422 s on 16 vCPUs (AMD EPYC 9755).", "the free atom in r²SCAN, in our DFT code (1 atoms): 193 s on 8 vCPUs (AMD EPYC).", "the free atom in r²SCAN+rVV10, in our DFT code (1 atoms): 156 s on 8 vCPUs (AMD EPYC).", "the free atom in PBEsol, in our DFT code (1 atoms): 48 s on 8 vCPUs (AMD EPYC).", "the free atom in HSE06, in our DFT code (1 atoms): 116 s on 8 vCPUs (AMD EPYC).", "the free atom in DD-PBE0, in our DFT code (1 atoms): 99 s on 8 vCPUs (Intel Xeon).", "the guest's own crystal, relaxed in r²SCAN, in our DFT code (2 atoms): 9 s on 8 vCPUs (AMD EPYC).", "the guest's own crystal, relaxed in r²SCAN+rVV10, in our DFT code (2 atoms): 16 s on 8 vCPUs (AMD EPYC).", "the guest's own crystal, relaxed in PBEsol, in our DFT code (2 atoms): 8 s on 8 vCPUs (AMD EPYC)."]}